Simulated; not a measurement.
{"fragment": "AlF2", "formula": "AlF2", "face": "W(110)", "about": "Part of a network of reactions for the thermal atomic layer deposition of W on itself. The slab was cut from the crystal at rev-vdW-DF2's lattice (a = 3.172 Å), and is 6.7 Å thick, with its lowest 50% of atoms held. In rev-vdW-DF2's tests of this slab with Cl, CO and an adatom, a finer k-mesh than the energies' moved an energy of adsorption by up to 0.04 eV (2.1%), a wider cell (where the site was the same) by 0.010 eV (0.5%), and more held layers by 0.02 eV (0.8%), where the percentages are of those energies' mean size.", "method": "Plane-wave PAW DFT. rev-vdW-DF2 made the structures and vibrations, from starts that learned potentials proposed, and r²SCAN+rVV10, optB88-vdW and RPBE are single points on those structures. optB88-vdW is close kin to rev-vdW-DF2, so their agreement shows little, and RPBE has no dispersion, so it binds large fragments too weakly. A star marks what is adsorbed. Each fragment is alone in its cell on a clean face, where a film that grows is crowded and rough. Energies are electronic, with no zero-point energy unless they say so. The slab is W64, with its lowest 32 atoms held, in a cell of 1.14 nm² by 22.5 Å, with a dipole correction. Its k-mesh is 3×3 for structures and 3×3 for energies, which are extrapolated from a Gaussian smearing of 0.2 eV. Each energy had a search for lower electronic states. rev-vdW-DF2's also tested for a magnet, and the other methods have spin only where it found one. Free molecules and solids were relaxed in rev-vdW-DF2 too, in cells and meshes of their own, and each method has one cutoff for them and the slab. Atoms count as bonded within 1.22 times the sum of their covalent radii plus 0.1 Å, and hollows of different stacking aren't told apart. Wavenumbers are with the slab held still, so by the reduced mass the stretch of a bond to one of its atoms is too low, by up to about half where that atom is much the lighter.", "search": "The learned potential PET-MAD relaxed 112 starts, which were made by docking it at random sites. It then tried 64 changes to the lowest. Another learned potential relaxed 144 more starts. DFT relaxed 3 of the proposed structures.", "known_errors": ["Against 9 binding energies of H, O and small molecules on Ru, Rh and Ir, derived from measurements, the mean absolute error was 0.33 eV (29% of the mean size) in rev-vdW-DF2, 0.49 (43%) in r²SCAN+rVV10, 0.33 (29%) in optB88-vdW and 0.29 (25%) in RPBE. In rev-vdW-DF2, all of them were too strong. RPBE's error is mostly that of NH₃ and two alkanes, which it binds too weakly or not at all. In rev-vdW-DF2, 7 differences between them of over 0.2 eV (0.61 on average) were 25% off, and 100% had the right sign. So rev-vdW-DF2 missed our pass mark (0.2 eV and 25%, with differences under 50% off and 85% right in sign). Trends between faces are barely tested. No measured case had a halogen, a precursor or a large ligand, or was on Mo or a compound.", "In all 26 whole reactions that were checked against tabulated enthalpies (of metal halides, carbonyls and RuO₄), all four methods put the way from the gaseous precursor to the film too far uphill, by a mean 1.6 to 1.9 eV a molecule (47% to 57% of the mean size). Their spread doesn't show this error, and how it's shared among the steps is unknown.", "A random 75 early fragments were searched again, about three times as hard and from another seed. In rev-vdW-DF2 that found a state over 0.1 eV lower (3% of a mean formation energy) in 6 of them, by at most 0.8 eV. The larger ones among them had had about 50 to 65 starts on PET-MAD, where later ones have 112."], "first_starts_that_became_something_else_on_PET-MAD": {"AlF* + F*": 1}, "formation_energy_eV": {"reaction": "Al(solid) + 2 HF(g) → AlF2* + H2(g)", "rev-vdW-DF2": -4.02, "r²SCAN+rVV10": -4.31, "optB88-vdW": -4.27, "RPBE": -3.48, "range": "0.83 eV, 21% of their mean size (0.29 eV without RPBE)", "signs": "agree"}, "in_rev-vdW-DF2": {"bonded": "Al to 4 W; F to 1 W", "bonds_to_the_slab_Å": {"Al1–W(s)": [2.61, 2.9, 3.19, 3.19], "F3–W(s)": [2.22]}, "own_bonds_Å": {"Al1–F2": 1.66, "Al1–F3": 1.77}, "bader_charge_e": 0.06, "bader_charges_e": {"Al1": 1.79, "F2": -0.87, "F3": -0.86}, "work_function_eV": {"clean": 5.02, "with_it": 5.55}, "d_band_centre_of_the_bonded_atoms_when_clean_eV": 0.0, "largest_move_of_a_slab_atom_Å": 0.07, "wavenumbers_cm-1": "17 92 96 131 138 220 325 563 816", "poses_and_their_eV_above_it_on_the_structures_mesh": [["Al to 4 W; F to 1 W", 0.0], ["Al to 4 W; F to 1 W", 0.12]], "structure_Å": "Al1 0.00 0.00 2.27; F2 0.29 0.42 3.85; F3 -1.02 -1.45 2.29; W(s) -1.09 -1.54 0.06; W(s) -1.97 1.10 0.02; W(s) 1.69 -1.49 0.02; W(s) 0.76 1.08 0.02"}, "run_times": ["a search for a fragment's poses with the learned potential PET-MAD (67 atoms): 596 s on 16 vCPUs (Intel Xeon).", "relaxations with a learned potential, and not DFT (67 atoms): 23 s on one shared H100.", "rev-vdW-DF2 relaxation of a slab, 4 runs (64 to 67 atoms): 78 to 342 s each on 16 vCPUs (AMD EPYC, Intel Xeon).", "rev-vdW-DF2 single point on a slab, with a search for lower electronic states, 3 runs (64 to 67 atoms): 35 to 909 s each on 16 vCPUs (AMD EPYC, Intel Xeon).", "r²SCAN+rVV10 single point on a slab, with a search for lower electronic states, 2 runs (64 to 67 atoms): 123 to 196 s each on 16 vCPUs (AMD EPYC, Intel Xeon).", "optB88-vdW single point on a slab, with a search for lower electronic states, 2 runs (64 to 67 atoms): 75 to 124 s each on 16 vCPUs (AMD EPYC, Intel Xeon).", "RPBE single point on a slab, with a search for lower electronic states, 2 runs (64 to 67 atoms): 36 to 70 s each on 16 vCPUs (AMD EPYC, Intel Xeon).", "rev-vdW-DF2 force constants of an adsorbate by finite differences in the DFT code (67 atoms): 1,258 s on 16 vCPUs (Intel Xeon)."]}